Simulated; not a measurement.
{"formula": "Y2Ni2Ge", "space_group": "C2/c", "property": "electric field gradients and quadrupole couplings", "method": {"name": "r²SCAN", "program": "our DFT code", "known_error": "In our tests on 74 crystals, 83 quadrupole couplings of various elements lay typically 10% from the measured ones, and within 25% four times in five, though small ones can be far off."}, "notes": ["The gradients are for atoms at rest. Vzz is the tensor's principal value of largest size. A coupling is the size of eQVzz/h, for the isotope's tabulated quadrupole moment Q (Stone, IAEA, INDC(NDS)-0833, 2021).", "The gradient at Ni is less sure than the known error says. In our repeats of gradients over 0.3 × 10²¹ V/m² that passed our other checks, our DFT code's and VASP's sizes differed by over a quarter at 17 of 48 sites of Ni and 12 of 44 of Ir, against 4% of all others."], "caution": "Some of these results are doubtful; see the notes after them.", "structure": {"cell": {"a": 9.166, "b": 5.336, "c": 7.631, "beta": 103.68}, "sites": [["Y", "8f", 0.15, 0.1411, 0.1509], ["Ni", "8f", 0.1338, 0.3661, 0.4984], ["Ge", "4e", 0, 0.6464, 0.25]], "relaxed_in": "r²SCAN", "starting_structure": "a calculated one from the Alexandria database"}, "values": {"sites": {"Y": {"Vzz_1e21_V_per_m2": 6.06, "asymmetry": 0.59}, "Ni": {"Vzz_1e21_V_per_m2": 5.0, "asymmetry": 0.3, "isotope": "61Ni", "quadrupole_coupling_size_MHz": 19.6, "highest_NQR_line_MHz": 9.95}, "Ge": {"Vzz_1e21_V_per_m2": -0.82, "asymmetry": 0.57, "Vzz_axis": "at 47° to its shortest bond (to Ni)", "isotope": "73Ge", "quadrupole_coupling_size_MHz": 3.9, "highest_NQR_line_MHz": 0.633}}}, "ground_state": {"method": "r²SCAN", "program": "our DFT code", "energy_above_hull_meV_per_atom": 56, "magnetic_order": "none"}, "notes_on_the_results": {"notes": ["By Löwdin's projections, Ge's p orbital along the axis of Vzz holds 1.13 electrons, and the two across it 1.12 each on average. These counts move charge from anions to cations, so they compare only between sites with like neighbours, and to about 0.03 electron. In our tests an imbalance of under 0.2 electron followed the gradient poorly.", "At Y and Ni, a coarser mesh of k-points may change the gradient by up to a quarter, or by 0.04 × 10²¹ V/m² where it is small."]}, "run_times": {"this_property": ["Our DFT code, r²SCAN single point with electric field gradients, 2 runs (10 atoms): 26 s (1,008 k-points) and 49 s (2,304 k-points) on 16 vCPUs (AMD EPYC).", "Our DFT code, r²SCAN single point (10 atoms, 540 k-points): 24 s on 16 vCPUs (AMD EPYC).", "Together these used 26 vCPU-minutes."]}}